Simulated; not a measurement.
{"formula": "Ag2Zn2Sn", "space_group": "P4/mbm", "property": "Bader charges", "method": {"name": "r²SCAN, with Bader's analysis of the density", "program": "our DFT code", "known_error": "In our tests on over 100 crystals, our DFT code's and VASP's mean charges of an element differed by 0.01 e in the median, and by about 0.3 e at most, in perchlorates, where our DFT code's match a calculation with all the electrons."}, "notes": ["A Bader charge is not an oxidation state: in a salt it's usually smaller, and in an alloy it also counts how the atoms share the space.", "Our own script averages the atoms' charges, and gives any maximum of the density on a bond between two like atoms of a non-metal or metalloid to those atoms.", "Electrons between the atoms, as in an electride, count as an atom's unless the density has a maximum there.", "The values leave out spin–orbit coupling.", "The remaining notes are on the crystal's structure and ground state.", "r²SCAN puts grey tin, the reference for Sn, about 0.1 eV per atom too far below white tin, the metal (against the real difference in Mehl et al., arXiv:2010.07168). So a metal's formation energy can be about 0.1 eV too high for each Sn atom, as our fit to measured intermetallics also finds, with a wide scatter. That changes its energy above the hull only where elemental Sn is a competing phase."], "structure": {"cell": {"a": 7.904, "c": 2.911}, "sites": [["Ag", "4g", 0.1753, 0.6753, 0], ["Zn", "4h", 0.3807, 0.8807, 0.5], ["Sn", "2b", 0, 0, 0.5]], "relaxed_in": "r²SCAN", "starting_structure": "a calculated one from the Alexandria database"}, "values": {"mean_charges_e": {"Ag": -0.26, "Zn": 0.16, "Sn": 0.19}, "mean_basin_volumes_Å3": {"Ag": 19.1, "Zn": 14.8, "Sn": 23.2}}, "ground_state": {"method": "r²SCAN", "program": "our DFT code", "energy_above_hull_meV_per_atom": 138, "magnetic_order": "none"}, "run_times": {"this_property": ["Our DFT code, r²SCAN single point with Bader charges (10 atoms, 500 k-points): 37 s on 4 vCPUs (Intel Xeon)."]}}